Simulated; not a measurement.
{"formula": "Y3Ag2Zn4", "space_group": "C2/m", "property": "orbital make-up of the electronic states", "method": {"name": "r²SCAN, with Löwdin's projections of the states", "program": "our DFT code", "known_error": "In our tests on 61 crystals, our DFT code and VASP agreed within 0.05 eV on a centre and 1 point on a share nine times in ten, but another choice of orbitals often changes a share by 10 to 60% of itself, and typically moves a centre by 0.1 eV, or by 0.3 for an early metal's d and 0.7 for a metal's p."}, "notes": ["Our DFT code projects the states on free atoms' orbitals, made orthogonal by Löwdin's method, and our own script averages over energy, so counts and shares are approximate.", "A shell's centre is the mean energy of the middle 80% of its filled states, over all its element's atoms, and its marks are the means around their 10% and 90% points. Its count includes its share of the bonds, so a formally empty shell has one too.", "In our tests against measurement (in arXiv:1505.05245 and arXiv:2007.11150), r²SCAN put the d states of Zn and Cd 1.6 to 3.2 eV too high.", "Energies are from the Fermi level, and states are counted down to −12 eV, or −17 for Y 4d and Zn 3d. A shell may have gaps between its marks, so its centre is a mean and needn't be a level. Weight in a distant band can pull a mark far out, and the centre too.", "Densities of states are of both spins, and are converged to about 5%, except beside narrow peaks and in dips. Those at the Fermi level are averaged over about 0.1 eV, so beside a steep edge they take in its tail.", "The rest of the states lies in shells that aren't named, such as most elements' outer s, or in no orbital, as between the atoms. Most metals' empty p shells aren't projected on, so their neighbours' counts and shares take in part of that weight.", "The d shell of Y is wide enough to take in part of the neighbours' states, so its weight in the filled states and at the Fermi level can be too high."], "structure": {"cell": {"a": 10.579, "b": 4.494, "c": 8.561, "beta": 113.65}, "sites": [["Y", "2a", 0, 0, 0], ["Y", "4i", 0.3294, 0, 0.3351], ["Ag", "4i", 0.3929, 0, 0.727], ["Zn", "4i", 0.0448, 0, 0.3848], ["Zn", "4i", 0.2727, 0, 0.9459]], "relaxed_in": "r²SCAN", "starting_structure": "a calculated one from the Alexandria database"}, "values": {"filled_shells": {"Y 4d": {"electrons_per_atom": 2.4, "centre_eV": -1.93, "lower_mark_eV": -5.6, "upper_mark_eV": -0.2}, "Ag 4d": {"electrons_per_atom": 9.8, "centre_eV": -5.21, "lower_mark_eV": -6.0, "upper_mark_eV": -4.6}, "Zn 3d": {"electrons_per_atom": 9.9, "centre_eV": -7.25, "lower_mark_eV": -7.6, "upper_mark_eV": -6.8}}, "states_at_the_fermi_level_per_eV_per_atom": 0.7, "mean_states_per_eV_per_atom_in_ranges_from_the_fermi_level": {"−1.5 to 0 eV": 0.55, "−0.3 to 0 eV": 0.78, "0 to 0.3 eV": 0.6, "0 to 1.5 eV": 0.57}, "shares_at_the_fermi_level_percent": {"Y 4d": 58, "Ag 4d": 2, "Zn 3d": 1, "the rest": 39}, "states_at_the_fermi_level_per_eV_per_atom_of_its_element": {"Y 4d": 1.23, "Ag 4d": 0.059, "Zn 3d": 0.01}}, "ground_state": {"method": "r²SCAN", "program": "our DFT code", "energy_above_hull_meV_per_atom": 33, "magnetic_order": "none"}, "notes_on_the_results": {"notes": ["Within 1.5 eV of the Fermi level the density of states, per eV and atom and averaged over about 0.1 eV, is highest (0.81) at −0.15 eV. It stays above half of that from −1.13 to +1.38 eV. Within 1.5 eV of the Fermi level it is lowest (0.26) at the lower end of that range."]}, "run_times": {"this_property": ["Our DFT code, r²SCAN single point with density of states (9 atoms, 9×9×9 k-mesh, 17×17×17 k-mesh for the density of states): 84 s on 16 vCPUs (AMD EPYC)."]}}